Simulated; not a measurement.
{"formula": "Ca7Cu17O24", "space_group": "Pm", "property": "effective masses", "method": {"name": "r²SCAN without spin–orbit coupling or phonons, as the bare bands' conductivity masses, averaged over each edge's carriers at 300 K", "program": "The DFT code and BoltzTraP2 26.3.1"}, "notes": ["A carrier's mass is the harmonic mean over directions.", "The distance to the next band is the least at one k-point, among the states within 0.1 eV of the edge.", "The masses are averaged over magnetic domains.", "A density-of-states mass is that of one band with both spins which would hold as many carriers.", "The moments are held in their order, which a real crystal may have lost at 300 K. Another order, even of nearly the same energy, can halve or double a heavy mass.", "Coordinates of k are in the reciprocal axes of the conventional cell.", "The remaining notes are on the crystal's structure and ground state.", "A non-collinear magnetic order, of which none was calculated, may be lower.", "r²SCAN can choose the wrong magnetic order, or give one to a crystal that really has none."], "caution": "Some of these results are doubtful; see the notes after them.", "structure": {"cell": {"a": 3.529, "b": 16.149, "c": 10.04, "beta": 91.29}, "sites": [["Ca", "1a", 0, 0, 0], ["Ca", "2c", 0.0186, 0.2524, 0.9991], ["Ca", "2c", 0.2539, 0.1273, 0.5011], ["Ca", "2c", 0.2842, 0.3768, 0.5037], ["Cu", "1a", 0.7609, 0, 0.3365], ["Cu", "1a", 0.7676, 0, 0.6669], ["Cu", "1b", 0.1174, 0.5, 0.9992], ["Cu", "1b", 0.7606, 0.5, 0.3318], ["Cu", "1b", 0.8321, 0.5, 0.678], ["Cu", "2c", 0.4892, 0.3781, 0.1613], ["Cu", "2c", 0.4966, 0.1261, 0.8346], ["Cu", "2c", 0.5029, 0.1261, 0.1634], ["Cu", "2c", 0.5318, 0.3805, 0.8447], ["Cu", "2c", 0.7631, 0.2526, 0.3332], ["Cu", "2c", 0.7731, 0.2525, 0.671], ["O", "1a", 0.0079, 0, 0.5028], ["O", "1a", 0.5226, 0, 0.8319], ["O", "1a", 0.5311, 0, 0.1659], ["O", "1b", 0.0003, 0.5, 0.5023], ["O", "1b", 0.4747, 0.5, 0.1673], ["O", "1b", 0.6954, 0.5, 0.8592], ["O", "2c", 0.2169, 0.3847, 0.9963], ["O", "2c", 0.2527, 0.1251, 0.9977], ["O", "2c", 0.5266, 0.2534, 0.837], ["O", "2c", 0.5389, 0.253, 0.1602], ["O", "2c", 0.7282, 0.127, 0.3352], ["O", "2c", 0.7339, 0.3769, 0.3313], ["O", "2c", 0.7369, 0.1269, 0.6688], ["O", "2c", 0.7693, 0.3769, 0.6764], ["O", "2c", 0.9942, 0.2536, 0.5028]], "relaxed_in": "r²SCAN", "starting_structure": "a calculated one from the Materials Project"}, "values": {"electron_mass_mₑ": 3.0, "electron_masses_by_direction_mₑ": {"at 6° from the normal to the ab plane": 2.1, "along b": 2.5, "at 6° from a": 8.0}, "electron_density_of_states_mass_mₑ": 1.8, "effective_density_of_conduction_states_at_300_K_per_cm3": 6e+19, "conduction_bottom_at": "zone-boundary point k = (0, 0.5, 0)", "distance_to_the_next_conduction_band_of_its_spin_eV": 0.17, "distance_to_the_conduction_bottom_of_the_other_spin_eV": 0.21, "hole_mass_mₑ": 1.2, "hole_masses_by_direction_mₑ": {"along b": 0.42, "at 5° from the normal to the ab plane": 13, "at 5° from a": 38}, "hole_density_of_states_mass_mₑ": 3.4, "effective_density_of_valence_states_at_300_K_per_cm3": 1.6e+20, "valence_top_at": "zone-boundary point k = (0.5, 0, −0.5)", "distance_to_the_next_valence_band_of_its_spin_eV": 0.01, "distance_to_the_valence_top_of_the_other_spin_eV": 0.04}, "ground_state": {"method": "r²SCAN", "program": "dft", "energy_above_hull_meV_per_atom": 48, "magnetic_order": "ferrimagnetic"}, "notes_on_the_results": {"notes": ["HSE06 puts the conduction bottom at Γ, so the electrons' masses may differ from these.", "HSE06 puts the valence top at Γ, so the holes' masses may differ from these.", "The gap of these bands, 0.82 eV, is well under HSE06's, 3.09, but HSE06 can overstate the gaps of such compounds, so either may be the nearer.", "The remaining notes are on the crystal's structure and ground state.", "The crystal's relaxation began in space group Pmm2 with 48 atoms in the primitive cell, and didn't keep that symmetry.", "Without a U, the gap in r²SCAN of a compound with moments on an open d shell can be several times too narrow."], "on_the_method": {"known_error": "We have no test on magnets or on bands as narrow as its electrons', whose masses depend strongly on the functional, and whose real carriers often hop as small polarons."}}, "run_times": {"this_property": ["r²SCAN single point with band energies, 11 runs (48 atoms, 72 k-points, spin-polarised): from 4.1 min (bands at 50 k-points) to 9.2 min (bands at 160 k-points) on 16 vCPUs (AMD EPYC), summing to 70 min.", "BoltzTraP2, band interpolation and Boltzmann transport (48 atoms, 21 bands, 764 irreducible k-points): 47 s on 4 vCPUs (AMD EPYC).", "Together these used 19 vCPU-hours."]}}